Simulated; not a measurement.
{"formula": "Tl2MnGaO6", "space_group": "P1", "property": "effective masses", "method": {"name": "r²SCAN without spin–orbit coupling or phonons, as the bare bands' conductivity masses, averaged over each edge's carriers at 300 K", "program": "The DFT code and BoltzTraP2 26.3.1", "known_error": "Our tests don't cover masses that fail their checks, or that are from a gap under 0.1 eV."}, "notes": ["Carrier masses, by BoltzTraP2 on the DFT code's bands in r²SCAN without spin–orbit coupling, whose gap is 0.06 eV. They are averaged over the carriers in all of a band edge's valleys at 300 K, with one relaxation time. The figures in these notes are only a guide, and aren't given as values.", "The remaining notes are on the crystal's structure and ground state.", "r²SCAN can choose the wrong magnetic order, or give one to a crystal that really has none."], "caution": "Some of these results are doubtful; see the notes after them.", "structure": {"cell": {"a": 5.303, "b": 5.408, "c": 5.429, "alpha": 61.45, "beta": 89.96, "gamma": 61.94}, "sites": [["Tl", "1a", 0, 0, 0], ["Tl", "1a", 0.4863, 0.0083, 0.4965], ["Mn", "1a", 0.2609, 0.4733, 0.8061], ["Ga", "1a", 0.7596, 0.4702, 0.3046], ["O", "1a", 0.039, 0.34, 0.0819], ["O", "1a", 0.1236, 0.3382, 0.5933], ["O", "1a", 0.4094, 0.5588, 0.0663], ["O", "1a", 0.5097, 0.5646, 0.5725], ["O", "1a", 0.6406, 0.9304, 0.1038], ["O", "1a", 0.8892, 0.9979, 0.5725]], "relaxed_in": "r²SCAN", "starting_structure": "a calculated one from the Alexandria database"}, "values": {"electron_mass_mₑ": null, "hole_mass_mₑ": null}, "ground_state": {"method": "r²SCAN", "program": "dft", "energy_above_hull_meV_per_atom": 98, "magnetic_order": "antiferromagnetic", "kind_of_order_is_decided_in_this_method": false}, "notes_on_the_results": {"notes": ["Electrons: 0.46 mₑ at 26° from the normal to the ac plane, 0.51 at 2° from [110] and 0.61 at 15° from c, with a harmonic mean of 0.52. Their density-of-states mass, with all bands and valleys, is 0.90 mₑ. At the edge's own wavevector, the next band of its spin lies 1.27 eV higher. Among the states within 0.1 eV of the edge, that vertical distance falls to about 1.11 eV.", "Holes: 1.04 mₑ at 21° from [1−11], 3.59 at 10° from [10−1] and 7.06 at 9° from [111], with a harmonic mean of 2.17. Their density-of-states mass, with all bands and valleys, is 5.12 mₑ. At the edge's own wavevector, the next band of its spin lies 1.45 eV lower. Among the states within 0.1 eV of the edge, that vertical distance falls to about 1.25 eV.", "The magnetic cell is twice as large as the crystal's primitive cell. That folds the bands, so the next band can be the same one, brought from another wavevector.", "With a gap under 0.1 eV the masses are unsure, since a slight error in the levels could close it, or change a light mass greatly.", "The remaining notes are on the crystal's structure and ground state.", "The magnetic order is undecided, since the lowest states are too close to rank with confidence.", "Without a U, the gap in r²SCAN of a compound with moments on an open d shell can be several times too narrow."]}, "run_times": {"this_property": ["r²SCAN single point with band energies, 6 runs (20 atoms, 450 k-points, spin-polarised): from 66 s (bands at 246 k-points) to 2.8 min (bands at 320 k-points) on 16 vCPUs, summing to 13 min.", "BoltzTraP2, band interpolation and Boltzmann transport (20 atoms, 4 bands, 628 irreducible k-points): 10 s on 4 vCPUs (AMD EPYC).", "Together these used 3.4 vCPU-hours."]}}